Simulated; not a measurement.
{"formula": "Sr3La2Pt4Zn2", "space_group": "P-3m1", "property": "optical response and colour of a metal", "method": {"name": "r²SCAN+rVV10", "program": "dft", "known_error": "In our tests on 21 metals, its reflectance near 633 nm missed the measured one by 4 percentage points in the median, but by 19 to 28 in copper, TiN and AuAl₂, and in an earlier test by 38 in VN."}, "notes": ["The spectrum is that of independent particles, without local fields or spin–orbit coupling. The free electrons' damping isn't calculated, but taken as 0.1 eV. The transitions between bands are smeared by 0.1 eV, and their lifetimes, which would smooth peaks and dips, are left out.", "A reflectance is a flat surface's at normal incidence, and the colour is that of its mirror reflection in daylight. They and ε are means over polarisations. The film is free-standing and has that mean ε, and the sunlight is AM1.5G. The sphere is far smaller than the wavelength, and a value for a range is a mean over photon energy. The dip is the lowest clear local minimum from 390 to 750 nm, and its place is only rough.", "r²SCAN+rVV10 misplaces the f levels of La, so the transitions from or to them are unreliable.", "The lowest plasmon is taken as the first energy at which ε₁ rises through zero with an ε₂ under 2, or under 5 if that zero is sharp. The strongest peak of energy loss can lie far higher. Over 8 eV ε₁ often grazes zero, so the plasmon can be many eV wide, and another zero could have counted. Its energy hasn't been tested against measurement."], "values": {"unscreened_plasma_energy_of_free_electrons_eV": 2.81, "least_unscreened_plasma_energy_over_polarisations_eV": 2.17, "polarisation_of_plasmon_and_onset": "across c", "lowest_plasmon_eV": 10.7, "interband_onset_eV": null, "reflectance_percent": {"450 nm": 38, "550 nm": 53, "633 nm": 55, "650 nm": 55}, "permittivity_at_633_nm": {"ε1": -4.5, "ε2": 14}, "dip_in_reflectance": {"wavelength_nm": 400, "reflectance_percent": 27}, "interband_ε2": {"0.5 eV": 86, "0.75 eV": 42, "1 eV": 25, "1.25 eV": 19, "1.5 eV": 18, "2 eV": 13, "3 eV": 5.2, "5 eV": 6.3}, "plasmonic_quality_−ε1/ε2_at_633_nm": 0.33, "colour_CIELAB": {"L*": 77, "a*": -3, "b*": 15, "C*": 16}, "sunlight_absorbed_by_an_opaque_piece_percent": 44, "daylight_through_a_10_nm_film_percent": 39, "width_of_hyperbolic_range_eV": 0.0, "absorption_of_a_small_sphere_in_water_um2_per_um3": {"400 to 700 nm": 29, "700 to 1350 nm": 7.4}, "mean_interband_ε2_from_800_to_2500_nm": 33}, "structure": {"cell": {"a": 4.335, "c": 18.219}, "sites": [["Sr", "1a", 0, 0, 0], ["Sr", "2c", 0, 0, 0.2318], ["La", "2d", "1/3", "2/3", 0.413], ["Pt", "2d", "1/3", "2/3", 0.1157], ["Pt", "2d", "1/3", "2/3", 0.662], ["Zn", "2d", "1/3", "2/3", 0.8831]], "relaxed_in": "r²SCAN+rVV10", "starting_structure": "a calculated one from the Alexandria database"}, "ground_state": {"method": "r²SCAN+rVV10", "program": "dft", "energy_above_hull_meV_per_atom": 103, "magnetic_order": "none"}, "notes_on_the_results": {"notes": ["The free electrons' plasma energy is 2.81 eV (3.1 across c and 2.2 along c). The plasmon is given for light polarised across c, where the crystal conducts best. That polarisation's ε₁ first rises through zero at 2.96 eV, but with an ε₂ of 5.0 that is too damped to count as a plasmon. With such a loss a zero counts only if its width is under a fifth of its energy, and this one's width is 0.72 eV. The lowest zero that is sharp, or has little loss, is the plasmon at 10.70 eV.", "Up to 8 eV, the mean ε₂ of the transitions between bands has a local peak of 9.7 at 3.6 eV. For light polarised across c, the ε₂ of the transitions between bands is already over 1 at 0.3 eV, the lowest energy that is looked at, so no onset is given. A clear window, in which it stays under 1 just above the plasmon, is looked for only where the plasmon lies under 5 eV.", "At 633 nm, depending on the polarisation, it reflects 57% across c and 51% along c, a contrast of 6 points.", "Between 0.5 and 5 eV, a small sphere of it in water absorbs with its most prominent peak at 2.84 eV, where its cross-section for each volume is 42 μm² per μm³ and ε is −1.7 + 5.3i for the polarisation that absorbs most. By 5 eV that cross-section has risen further, to 82. The sphere's plasmon needs ε₁ near −3.5 and a small ε₂.", "From 2.49 eV to 2.96 eV, ε₁ is negative for one polarisation and positive for another, and that is the widest of several such stretches. But to count as hyperbolic it has to be larger in size than ε₂ in both, and no such range is 0.05 eV wide. Within that stretch it comes nearest at 2.66 eV, where ε is −3.5 + 6.4i across c and 2.4 + 4.4i along c."]}, "run_times": {"this_property": ["r²SCAN+rVV10 single point with independent-particle optics (11 atoms, 300 k-points, 217 bands, k·p interpolation between the k-points): 77 s on 16 vCPUs (Intel Xeon)."]}}